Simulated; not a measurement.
{"material": "amorphous BaSiO₃ on SiGe", "family": "amorphous insulators on silicon, germanium and other cubic channels", "design": {"channel": "SiGe", "host": "Ba", "guest": "Si", "share": 0.5, "nitrogen": 0}, "what": "one cell of amorphous BaSiO₃", "formula": "Ba21O63Si21", "method": "Quenched from the melt with the learned potential PET-MAD, which also gave the vibrations, and relaxed with its cell in r²SCAN (our DFT code). The gap with vibrations is from one snapshot, so its difference from the gap at rest is noisy. A gap is at Γ. It passes over one filled level for every 20 anions, and up to as many empty ones that are spread over fewer than ten atoms. The optical permittivity is from r²SCAN in VASP.", "check_against_measurements": {"summary": "This method failed its check, against internal photoemission from one group on 12 channels and photoemission from seven groups on silicon. Between channels, a change in the insulator's conduction edge over the channel's valence edge was 0.68 eV off (root mean square), where 0.5 was allowed and predicting no change gives 0.70. A change of insulator was 0.69 eV off for electrons, against 0.64, and 0.87 for holes, against 0.92. Without silica, both were about twice as far off as predicting no change. Against internal photoemission, the conduction edges of insulators other than silica lay 0.5 eV too low on silicon, on average, and 0.5 eV too high on germanium. Barriers for holes were 0.7 eV too high on average, and Al₂O₃'s and HfO₂'s on silicon 0.9 to 2.3 eV too high. Nine of the alloy channels weren't compared, SiGe among them. The channel's gap, which the barrier for electrons subtracts, is unchecked, as are the density, the permittivity and the bonds.", "properties": {}}, "caveats": ["By our own rule, a cell is partly crystallised if its cations' strongest Bragg peak is over half a perfect crystal's. Glassy ones have 0.15 to 0.4 of it, and some lie between.", "The hybrid's gaps of these glasses can miss those of real films by about 2 eV either way. Silica's is 9.9 eV against a measured 8.9 (Afanas'ev and Stesmans, 2000)."], "quench_ps": 13.8, "partly_crystallised": false, "density_g_cm3": 3.982, "optical_permittivity_zz": 2.664, "gap_ev": {"r2scan": 4.063, "hse06": 5.014, "dielectric_dependent_pbe0": 6.876, "dielectric_dependent_pbe0_with_vibrations": 6.77}, "cations": {"Ba": {"anions_around": 6.143, "median_bond_angstrom": 2.737}, "Si": {"anions_around": 4.0, "median_bond_angstrom": 1.634}}, "largest_force_left_ev_angstrom": 0.042, "structure_from_learned_potential": {"lattice_angstrom": [[12.297, 0.0, 0.0], [0.0, 12.297, 0.0], [0.0, 0.0, 12.297]], "sites_fractional": [["Ba", 0.3912, 0.1611, 0.1423], ["O", 0.5023, 0.2388, 0.4134], ["Ba", 0.1274, 0.639, 0.181], ["Si", 0.1285, 0.5883, 0.8811], ["Ba", 0.8955, 0.6471, 0.7395], ["Si", 0.0814, 0.4793, 0.4104], ["O", 0.0235, 0.6536, 0.9336], ["Si", 0.592, 0.4609, 0.0568], ["Si", 0.9683, 0.0882, 0.4603], ["O", 0.1255, 0.8004, 0.5705], ["Si", 0.1717, 0.3638, 0.9896], ["O", 0.736, 0.3006, 0.7905], ["O", 0.689, 0.7428, 0.6401], ["O", 0.5548, 0.8779, 0.737], ["O", 0.6556, 0.8975, 0.2649], ["O", 0.0774, 0.9792, 0.0819], ["O", 0.3093, 0.2504, 0.3209], ["Ba", 0.223, 0.0124, 0.5329], ["O", 0.0984, 0.5477, 0.7624], ["O", 0.0062, 0.9624, 0.4964], ["Si", 0.917, 0.6413, 0.0167], ["Ba", 0.8513, 0.3701, 0.5894], ["O", 0.8061, 0.6491, 0.9512], ["Ba", 0.0997, 0.2631, 0.2595], ["Ba", 0.4319, 0.8901, 0.2763], ["O", 0.7982, 0.6466, 0.3436], ["Si", 0.0064, 0.8378, 0.5406], ["O", 0.6803, 0.4902, 0.1459], ["O", 0.4015, 0.7426, 0.9832], ["O", 0.569, 0.4479, 0.3733], ["O", 0.3904, 0.0604, 0.3896], ["O", 0.1617, 0.4632, 0.3058], ["Si", 0.4715, 0.4621, 0.6637], ["O", 0.8801, 0.3603, 0.9321], ["Ba", 0.184, 0.3278, 0.6489], ["O", 0.7869, 0.0264, 0.1488], ["Si", 0.6755, 0.419, 0.8125], ["Si", 0.374, 0.1893, 0.419], ["Ba", 0.79, 0.4311, 0.3087], ["O", 0.1042, 0.1076, 0.7032], ["O", 0.5508, 0.4228, 0.7674], ["O", 0.007, 0.5878, 0.3696], ["Ba", 0.6595, 0.0523, 0.4305], ["Ba", 0.8792, 0.948, 0.9752], ["O", 0.9325, 0.1518, 0.5747], ["Ba", 0.615, 0.6485, 0.4782], ["O", 0.6677, 0.8838, 0.0434], ["O", 0.8162, 0.1525, 0.9304], ["Ba", 0.3766, 0.4402, 0.2584], ["O", 0.0814, 0.1322, 0.4157], ["O", 0.5163, 0.3822, 0.5687], ["O", 0.1474, 0.5, 0.5214], ["O", 0.3247, 0.5919, 0.1245], ["Si", 0.6697, 0.963, 0.1503], ["Si", 0.9328, 0.3866, 0.0516], ["O", 0.8014, 0.8488, 0.8125], ["O", 0.9054, 0.0225, 0.746], ["O", 0.7336, 0.9528, 0.6289], ["Si", 0.4299, 0.6542, 0.0836], ["Si", 0.6274, 0.8601, 0.6297], ["Si", 0.1801, 0.9086, 0.128], ["O", 0.3505, 0.4335, 0.7033], ["O", 0.1517, 0.8506, 0.243], ["O", 0.5168, 0.3581, 0.0903], ["Si", 0.9763, 0.1238, 0.698], ["Ba", 0.625, 0.6958, 0.8327], ["O", 0.5196, 0.5703, 0.0214], ["O", 0.9385, 0.5183, 0.072], ["O", 0.8651, 0.5776, 0.5342], ["O", 0.9369, 0.2339, 0.765], ["O", 0.9282, 0.7317, 0.1111], ["Ba", 0.7079, 0.2173, 0.0931], ["O", 0.1656, 0.4971, 0.9694], ["Ba", 0.7036, 0.7022, 0.1579], ["Ba", 0.1993, 0.0773, 0.9072], ["O", 0.2619, 0.3307, 0.0785], ["Ba", 0.9433, 0.91, 0.2612], ["O", 0.0548, 0.335, 0.048], ["Ba", 0.2515, 0.6369, 0.6387], ["O", 0.2946, 0.8872, 0.8648], ["O", 0.3148, 0.2018, 0.5354], ["O", 0.8768, 0.326, 0.1516], ["Si", 0.573, 0.3456, 0.4552], ["O", 0.9937, 0.3798, 0.4202], ["O", 0.3914, 0.1337, 0.9312], ["Si", 0.8344, 0.9151, 0.7073], ["O", 0.4827, 0.5888, 0.6355], ["O", 0.9411, 0.7707, 0.4457], ["O", 0.5704, 0.0526, 0.143], ["O", 0.9236, 0.8381, 0.6441], ["Si", 0.8994, 0.6438, 0.427], ["O", 0.1898, 0.301, 0.8766], ["O", 0.7435, 0.5092, 0.7514], ["Ba", 0.4049, 0.3292, 0.8969], ["O", 0.1997, 0.8019, 0.0422], ["O", 0.4925, 0.7129, 0.1818], ["Ba", 0.4939, 0.9606, 0.9172], ["O", 0.8665, 0.0773, 0.382], ["O", 0.2935, 0.9765, 0.1273], ["O", 0.6974, 0.3037, 0.4688], ["Si", 0.8432, 0.2553, 0.8587], ["O", 0.2279, 0.6779, 0.8701], ["O", 0.6549, 0.4242, 0.9433], ["Si", 0.2794, 0.7821, 0.9378], ["O", 0.5713, 0.8728, 0.5113]]}, "structure_after_r2scan": {"lattice_angstrom": [[11.994, 0.234, -0.079], [0.234, 12.438, -0.019], [-0.079, -0.019, 12.532]], "sites_fractional": [["Ba", 0.3824, 0.1527, 0.1363], ["O", 0.5038, 0.2475, 0.4303], ["Ba", 0.1208, 0.6372, 0.1798], ["Si", 0.1241, 0.5865, 0.8759], ["Ba", 0.885, 0.6501, 0.7364], ["Si", 0.0852, 0.4821, 0.4109], ["O", 0.0126, 0.6489, 0.9249], ["Si", 0.5973, 0.4643, 0.0551], ["Si", 0.9632, 0.0858, 0.4596], ["O", 0.1394, 0.8038, 0.5622], ["Si", 0.1784, 0.3685, 0.988], ["O", 0.7282, 0.2907, 0.8135], ["O", 0.6883, 0.7358, 0.652], ["O", 0.5482, 0.8753, 0.7395], ["O", 0.6358, 0.9079, 0.262], ["O", 0.0746, 0.9804, 0.0884], ["O", 0.3173, 0.2493, 0.3145], ["Ba", 0.229, 0.0174, 0.5375], ["O", 0.0985, 0.5431, 0.759], ["O", 0.0064, 0.9641, 0.5027], ["Si", 0.9072, 0.6406, 0.0093], ["Ba", 0.8518, 0.3724, 0.5882], ["O", 0.7917, 0.6544, 0.9469], ["Ba", 0.1006, 0.2673, 0.2674], ["Ba", 0.4156, 0.8814, 0.2837], ["O", 0.7933, 0.6617, 0.3441], ["Si", 0.0131, 0.8392, 0.5406], ["O", 0.6713, 0.4968, 0.1551], ["O", 0.3935, 0.7374, 0.9748], ["O", 0.5514, 0.4562, 0.3849], ["O", 0.4051, 0.0652, 0.3934], ["O", 0.1656, 0.4646, 0.3078], ["Si", 0.482, 0.4613, 0.6716], ["O", 0.8908, 0.3503, 0.9348], ["Ba", 0.182, 0.3343, 0.6511], ["O", 0.7882, 0.0171, 0.1546], ["Si", 0.6857, 0.4181, 0.8229], ["Si", 0.3775, 0.1933, 0.4184], ["Ba", 0.796, 0.4421, 0.3077], ["O", 0.1089, 0.1097, 0.699], ["O", 0.5552, 0.4347, 0.7836], ["O", 0.0024, 0.5872, 0.3689], ["Ba", 0.6445, 0.0416, 0.4344], ["Ba", 0.8787, 0.9321, 0.9807], ["O", 0.9347, 0.1567, 0.5701], ["Ba", 0.6189, 0.6436, 0.4887], ["O", 0.6631, 0.8859, 0.0475], ["O", 0.8385, 0.1437, 0.9361], ["Ba", 0.3825, 0.4353, 0.245], ["O", 0.0748, 0.1221, 0.4049], ["O", 0.5519, 0.3888, 0.5845], ["O", 0.151, 0.5051, 0.5204], ["O", 0.3201, 0.5959, 0.1245], ["Si", 0.6634, 0.9675, 0.15], ["Si", 0.9364, 0.3879, 0.0521], ["O", 0.8125, 0.8521, 0.8106], ["O", 0.9073, 0.0245, 0.7341], ["O", 0.7303, 0.9437, 0.6307], ["Si", 0.4233, 0.6565, 0.0795], ["Si", 0.6247, 0.8536, 0.6368], ["Si", 0.1808, 0.9035, 0.1245], ["O", 0.3597, 0.4222, 0.698], ["O", 0.1622, 0.845, 0.2384], ["O", 0.5309, 0.3555, 0.0743], ["Si", 0.9767, 0.1247, 0.6918], ["Ba", 0.6008, 0.6817, 0.8309], ["O", 0.5151, 0.5704, 0.0211], ["O", 0.9305, 0.5191, 0.0645], ["O", 0.8573, 0.5837, 0.5289], ["O", 0.9336, 0.2317, 0.7614], ["O", 0.9228, 0.7292, 0.1026], ["Ba", 0.7193, 0.2125, 0.0962], ["O", 0.1681, 0.4994, 0.9644], ["Ba", 0.6983, 0.708, 0.1586], ["Ba", 0.1838, 0.0794, 0.9048], ["O", 0.2793, 0.3371, 0.0688], ["Ba", 0.9469, 0.9154, 0.2654], ["O", 0.0663, 0.3443, 0.0568], ["Ba", 0.2513, 0.6355, 0.6406], ["O", 0.2804, 0.8867, 0.8636], ["O", 0.306, 0.2061, 0.5262], ["O", 0.8823, 0.3321, 0.1526], ["Si", 0.5774, 0.3534, 0.4602], ["O", 0.0007, 0.3825, 0.4228], ["O", 0.3796, 0.1253, 0.929], ["Si", 0.8403, 0.915, 0.7059], ["O", 0.4817, 0.5882, 0.6471], ["O", 0.9456, 0.7723, 0.4486], ["O", 0.5728, 0.067, 0.1291], ["O", 0.9332, 0.8359, 0.6445], ["Si", 0.8966, 0.651, 0.4271], ["O", 0.188, 0.303, 0.8775], ["O", 0.7591, 0.4904, 0.7499], ["Ba", 0.4116, 0.3147, 0.8913], ["O", 0.1885, 0.8, 0.0363], ["O", 0.4844, 0.7228, 0.1714], ["Ba", 0.4877, 0.953, 0.9213], ["O", 0.855, 0.0713, 0.3882], ["O", 0.2984, 0.9643, 0.1216], ["O", 0.7077, 0.3157, 0.4537], ["Si", 0.8499, 0.247, 0.8648], ["O", 0.2176, 0.6797, 0.8641], ["O", 0.676, 0.445, 0.9493], ["Si", 0.2676, 0.7815, 0.9322], ["O", 0.5658, 0.8605, 0.5193]]}, "run_times": ["r²SCAN and HSE06 on the channel's crystal in our DFT code (8 atoms): 40 s on 16 vCPUs (AMD EPYC).", "melt, quench and vibrations of the glass with PET-MAD, 6 runs (105 atoms): 1,019 to 1,570 s each on 4 vCPUs (AMD EPYC, Intel Xeon).", "r²SCAN relaxation of the glass in our DFT code, 6 runs (105 atoms): 133 to 418 s each on 16 vCPUs (AMD EPYC).", "levels of the glass in our DFT code, once with HSE06 and twice with dielectric-dependent PBE0, 6 runs (105 atoms): 228 to 705 s each on 16 vCPUs (AMD EPYC, Intel Xeon).", "melt and quench of the insulator on the channel with PET-MAD, 10 runs (224 atoms): 584 to 1,225 s each on 16 vCPUs (AMD EPYC, Intel Xeon).", "r²SCAN relaxation of the stack in our DFT code, 10 runs (224 atoms): 192 to 566 s each on 16 vCPUs (Intel Xeon)."]}